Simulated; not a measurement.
{"series": "A molecule breaks one of a surface atom's bonds (the proton's relay: none; the surface: α-cristobalite SiO₂(101) with 4.9 single silanols per nm²; the site: 1; the bond: to *O (a back bond); the atom's end groups: F; the atom's bonds to the solid: 3; the strain, in %: -4)", "what_changes": "the etchant", "about": "These values are gathered from the members' own records, and the series may have further members that aren't given here. A pair of members is compared in the methods that have both. The methods disagree on it if two put it in opposite orders, each by more than any stated margin, and it's otherwise too close to tell if one is within that margin. Signs are counted likewise. A percentage is null where the mean size is within the margin. Agreement between methods doesn't show that they're right.", "quantities": [{"quantity": "the barrier from the lowest earlier minimum on the surface to the saddle, in eV", "methods_and_checks": ["Plane-wave PAW DFT on slabs in VASP 6.6.1, with no zero-point terms. A learned potential proposed the structures, r²SCAN+rVV10 converged them, and any other method is a single point on those. Where 17 saddles from the same search were set against experiments, mostly for small molecules on silicon and metals, r²SCAN+rVV10's energy from the gas was off by 0.38 eV on average (70% of their mean size), and too low in 16. Against seven measured activation energies of eliminations from silanes, halodisilanes and germanes in the gas, r²SCAN+rVV10 with zero-point terms was off by 0.18 eV on average (8%), and missed our mark on the changes between like reactions (0.28 eV off, or about 100% of their mean size). On those molecules ωB97M-V (7%) and CCSD(T) (5%) met our marks. The highest step of one atom's removal didn't predict the measured activation energies of eight whole etches of Si and SiO₂, and missed our mark. Three of those, all by halogens or their atoms, had a stage for which no path to a stable product was found, and the other five were off by 0.8 eV on average (about 80%). These checks, and any counts of repeated searches, are from calculations in our DFT code, another code. The quickest 26 of 28 steps that were searched afresh in both codes had the same sort of outcome, though in one a search found only a part of the path. Their r²SCAN+rVV10 barriers and other energies differed by a mean 0.018 eV (under 2%), and by at most 0.05 eV but for two reaction energies (0.13 and 0.28 eV), whose searches probably found different products. The other 2 weren't compared. RPBE has no dispersion term, so can put a state that dispersion binds, as it does a large adsorbed molecule, far too high. The methods' agreement is therefore also counted without it. A value “on a cluster” is a hybrid's on the slab, corrected to the named method on a cluster that is cut from it, and so isn't independent of that hybrid's."], "members": [{"member": "HF", "r²SCAN+rVV10": 1.62, "CCSD(T) on a cluster": 1.85, "HSE06-D3(BJ)": 1.73, "rev-vdW-DF2": 1.58, "RPBE": 1.73, "ωB97M-V on a cluster": 1.73}, {"member": "H₂O", "r²SCAN+rVV10": 1.8, "CCSD(T) on a cluster": 2.07, "HSE06-D3(BJ)": 1.91, "rev-vdW-DF2": 1.72, "RPBE": 2.06, "ωB97M-V on a cluster": 1.94}], "agreement": {"margin": 0.03, "all methods but CCSD(T) on a cluster and RPBE and ωB97M-V on a cluster": {"on_each_member's_sign": {"agree": 2, "disagree": 0}, "on_each_pair's_order": {"agree": 1, "disagree": 0}}, "all methods": {"on_each_member's_sign": {"agree": 2, "disagree": 0}, "on_each_pair's_order": {"agree": 1, "disagree": 0}}, "HSE06-D3(BJ) against r²SCAN+rVV10": {"on_each_member's_sign": {"agree": 2, "disagree": 0}, "on_each_pair's_order": {"agree": 1, "disagree": 0}, "mean_difference": 0.11, "mean_absolute_difference_as_percent_of_the_mean_size": 6.4, "mean_absolute_difference_in_changes_between_members_as_percent_of_their_mean_size": 0.0}, "rev-vdW-DF2 against r²SCAN+rVV10": {"on_each_member's_sign": {"agree": 2, "disagree": 0}, "on_each_pair's_order": {"agree": 1, "disagree": 0}, "mean_difference": -0.06, "mean_absolute_difference_as_percent_of_the_mean_size": 3.5, "mean_absolute_difference_in_changes_between_members_as_percent_of_their_mean_size": 22.2}, "CCSD(T) on a cluster against r²SCAN+rVV10": {"on_each_member's_sign": {"agree": 2, "disagree": 0}, "on_each_pair's_order": {"agree": 1, "disagree": 0}, "mean_difference": 0.25, "mean_absolute_difference_as_percent_of_the_mean_size": 14.6, "mean_absolute_difference_in_changes_between_members_as_percent_of_their_mean_size": 22.2}, "RPBE against r²SCAN+rVV10": {"on_each_member's_sign": {"agree": 2, "disagree": 0}, "on_each_pair's_order": {"agree": 1, "disagree": 0}, "mean_difference": 0.185, "mean_absolute_difference_as_percent_of_the_mean_size": 10.8, "mean_absolute_difference_in_changes_between_members_as_percent_of_their_mean_size": 83.3}, "ωB97M-V on a cluster against r²SCAN+rVV10": {"on_each_member's_sign": {"agree": 2, "disagree": 0}, "on_each_pair's_order": {"agree": 1, "disagree": 0}, "mean_difference": 0.125, "mean_absolute_difference_as_percent_of_the_mean_size": 7.3, "mean_absolute_difference_in_changes_between_members_as_percent_of_their_mean_size": 16.7}}}, {"quantity": "the largest rise on the whole way from the reactants to the products, any desorption included, in eV", "methods_and_checks": ["Plane-wave PAW DFT on slabs in VASP 6.6.1, with no zero-point terms. A learned potential proposed the structures, r²SCAN+rVV10 converged them, and any other method is a single point on those. Where 17 saddles from the same search were set against experiments, mostly for small molecules on silicon and metals, r²SCAN+rVV10's energy from the gas was off by 0.38 eV on average (70% of their mean size), and too low in 16. Against seven measured activation energies of eliminations from silanes, halodisilanes and germanes in the gas, r²SCAN+rVV10 with zero-point terms was off by 0.18 eV on average (8%), and missed our mark on the changes between like reactions (0.28 eV off, or about 100% of their mean size). On those molecules ωB97M-V (7%) and CCSD(T) (5%) met our marks. The highest step of one atom's removal didn't predict the measured activation energies of eight whole etches of Si and SiO₂, and missed our mark. Three of those, all by halogens or their atoms, had a stage for which no path to a stable product was found, and the other five were off by 0.8 eV on average (about 80%). These checks, and any counts of repeated searches, are from calculations in our DFT code, another code. The quickest 26 of 28 steps that were searched afresh in both codes had the same sort of outcome, though in one a search found only a part of the path. Their r²SCAN+rVV10 barriers and other energies differed by a mean 0.018 eV (under 2%), and by at most 0.05 eV but for two reaction energies (0.13 and 0.28 eV), whose searches probably found different products. The other 2 weren't compared. RPBE has no dispersion term, so can put a state that dispersion binds, as it does a large adsorbed molecule, far too high. The methods' agreement is therefore also counted without it. A value “on a cluster” is a hybrid's on the slab, corrected to the named method on a cluster that is cut from it, and so isn't independent of that hybrid's."], "members": [{"member": "HF", "r²SCAN+rVV10": 1.62, "CCSD(T) on a cluster": 1.85, "HSE06-D3(BJ)": 1.73, "rev-vdW-DF2": 1.58, "RPBE": 1.73, "ωB97M-V on a cluster": 1.73}, {"member": "H₂O", "r²SCAN+rVV10": 1.8, "CCSD(T) on a cluster": 2.07, "HSE06-D3(BJ)": 1.91, "rev-vdW-DF2": 1.72, "RPBE": 2.06, "ωB97M-V on a cluster": 1.94}], "agreement": {"margin": 0.03, "all methods but CCSD(T) on a cluster and RPBE and ωB97M-V on a cluster": {"on_each_member's_sign": {"agree": 2, "disagree": 0}, "on_each_pair's_order": {"agree": 1, "disagree": 0}}, "all methods": {"on_each_member's_sign": {"agree": 2, "disagree": 0}, "on_each_pair's_order": {"agree": 1, "disagree": 0}}, "HSE06-D3(BJ) against r²SCAN+rVV10": {"on_each_member's_sign": {"agree": 2, "disagree": 0}, "on_each_pair's_order": {"agree": 1, "disagree": 0}, "mean_difference": 0.11, "mean_absolute_difference_as_percent_of_the_mean_size": 6.4, "mean_absolute_difference_in_changes_between_members_as_percent_of_their_mean_size": 0.0}, "rev-vdW-DF2 against r²SCAN+rVV10": {"on_each_member's_sign": {"agree": 2, "disagree": 0}, "on_each_pair's_order": {"agree": 1, "disagree": 0}, "mean_difference": -0.06, "mean_absolute_difference_as_percent_of_the_mean_size": 3.5, "mean_absolute_difference_in_changes_between_members_as_percent_of_their_mean_size": 22.2}, "CCSD(T) on a cluster against r²SCAN+rVV10": {"on_each_member's_sign": {"agree": 2, "disagree": 0}, "on_each_pair's_order": {"agree": 1, "disagree": 0}, "mean_difference": 0.25, "mean_absolute_difference_as_percent_of_the_mean_size": 14.6, "mean_absolute_difference_in_changes_between_members_as_percent_of_their_mean_size": 22.2}, "RPBE against r²SCAN+rVV10": {"on_each_member's_sign": {"agree": 2, "disagree": 0}, "on_each_pair's_order": {"agree": 1, "disagree": 0}, "mean_difference": 0.185, "mean_absolute_difference_as_percent_of_the_mean_size": 10.8, "mean_absolute_difference_in_changes_between_members_as_percent_of_their_mean_size": 83.3}, "ωB97M-V on a cluster against r²SCAN+rVV10": {"on_each_member's_sign": {"agree": 2, "disagree": 0}, "on_each_pair's_order": {"agree": 1, "disagree": 0}, "mean_difference": 0.125, "mean_absolute_difference_as_percent_of_the_mean_size": 7.3, "mean_absolute_difference_in_changes_between_members_as_percent_of_their_mean_size": 16.7}}}, {"quantity": "the saddle's energy from the gas, in eV", "methods_and_checks": ["Plane-wave PAW DFT on slabs in VASP 6.6.1, with no zero-point terms. A learned potential proposed the structures, r²SCAN+rVV10 converged them, and any other method is a single point on those. Where 17 saddles from the same search were set against experiments, mostly for small molecules on silicon and metals, r²SCAN+rVV10's energy from the gas was off by 0.38 eV on average (70% of their mean size), and too low in 16. Against seven measured activation energies of eliminations from silanes, halodisilanes and germanes in the gas, r²SCAN+rVV10 with zero-point terms was off by 0.18 eV on average (8%), and missed our mark on the changes between like reactions (0.28 eV off, or about 100% of their mean size). On those molecules ωB97M-V (7%) and CCSD(T) (5%) met our marks. The highest step of one atom's removal didn't predict the measured activation energies of eight whole etches of Si and SiO₂, and missed our mark. Three of those, all by halogens or their atoms, had a stage for which no path to a stable product was found, and the other five were off by 0.8 eV on average (about 80%). These checks, and any counts of repeated searches, are from calculations in our DFT code, another code. The quickest 26 of 28 steps that were searched afresh in both codes had the same sort of outcome, though in one a search found only a part of the path. Their r²SCAN+rVV10 barriers and other energies differed by a mean 0.018 eV (under 2%), and by at most 0.05 eV but for two reaction energies (0.13 and 0.28 eV), whose searches probably found different products. The other 2 weren't compared. RPBE has no dispersion term, so can put a state that dispersion binds, as it does a large adsorbed molecule, far too high. The methods' agreement is therefore also counted without it. A value “on a cluster” is a hybrid's on the slab, corrected to the named method on a cluster that is cut from it, and so isn't independent of that hybrid's."], "members": [{"member": "HF", "r²SCAN+rVV10": 0.91, "CCSD(T) on a cluster": 1.22, "HSE06-D3(BJ)": 1.09, "rev-vdW-DF2": 0.93, "RPBE": 1.36, "ωB97M-V on a cluster": 1.09}, {"member": "H₂O", "r²SCAN+rVV10": 1.09, "CCSD(T) on a cluster": 1.42, "HSE06-D3(BJ)": 1.25, "rev-vdW-DF2": 1.06, "RPBE": 1.7, "ωB97M-V on a cluster": 1.28}], "agreement": {"margin": 0.03, "all methods but CCSD(T) on a cluster and RPBE and ωB97M-V on a cluster": {"on_each_member's_sign": {"agree": 2, "disagree": 0}, "on_each_pair's_order": {"agree": 1, "disagree": 0}}, "all methods": {"on_each_member's_sign": {"agree": 2, "disagree": 0}, "on_each_pair's_order": {"agree": 1, "disagree": 0}}, "HSE06-D3(BJ) against r²SCAN+rVV10": {"on_each_member's_sign": {"agree": 2, "disagree": 0}, "on_each_pair's_order": {"agree": 1, "disagree": 0}, "mean_difference": 0.17, "mean_absolute_difference_as_percent_of_the_mean_size": 17.0, "mean_absolute_difference_in_changes_between_members_as_percent_of_their_mean_size": 11.1}, "rev-vdW-DF2 against r²SCAN+rVV10": {"on_each_member's_sign": {"agree": 2, "disagree": 0}, "on_each_pair's_order": {"agree": 1, "disagree": 0}, "mean_difference": -0.005, "mean_absolute_difference_as_percent_of_the_mean_size": 2.5, "mean_absolute_difference_in_changes_between_members_as_percent_of_their_mean_size": 27.8}, "CCSD(T) on a cluster against r²SCAN+rVV10": {"on_each_member's_sign": {"agree": 2, "disagree": 0}, "on_each_pair's_order": {"agree": 1, "disagree": 0}, "mean_difference": 0.32, "mean_absolute_difference_as_percent_of_the_mean_size": 32.0, "mean_absolute_difference_in_changes_between_members_as_percent_of_their_mean_size": 11.1}, "RPBE against r²SCAN+rVV10": {"on_each_member's_sign": {"agree": 2, "disagree": 0}, "on_each_pair's_order": {"agree": 1, "disagree": 0}, "mean_difference": 0.53, "mean_absolute_difference_as_percent_of_the_mean_size": 53.0, "mean_absolute_difference_in_changes_between_members_as_percent_of_their_mean_size": 88.9}, "ωB97M-V on a cluster against r²SCAN+rVV10": {"on_each_member's_sign": {"agree": 2, "disagree": 0}, "on_each_pair's_order": {"agree": 1, "disagree": 0}, "mean_difference": 0.185, "mean_absolute_difference_as_percent_of_the_mean_size": 18.5, "mean_absolute_difference_in_changes_between_members_as_percent_of_their_mean_size": 5.6}}}, {"quantity": "the adsorption energy, in eV", "methods_and_checks": ["Plane-wave PAW DFT on slabs in VASP 6.6.1, with no zero-point terms. A learned potential proposed the structures, r²SCAN+rVV10 converged them, and any other method is a single point on those. Where 17 saddles from the same search were set against experiments, mostly for small molecules on silicon and metals, r²SCAN+rVV10's energy from the gas was off by 0.38 eV on average (70% of their mean size), and too low in 16. Against seven measured activation energies of eliminations from silanes, halodisilanes and germanes in the gas, r²SCAN+rVV10 with zero-point terms was off by 0.18 eV on average (8%), and missed our mark on the changes between like reactions (0.28 eV off, or about 100% of their mean size). On those molecules ωB97M-V (7%) and CCSD(T) (5%) met our marks. The highest step of one atom's removal didn't predict the measured activation energies of eight whole etches of Si and SiO₂, and missed our mark. Three of those, all by halogens or their atoms, had a stage for which no path to a stable product was found, and the other five were off by 0.8 eV on average (about 80%). These checks, and any counts of repeated searches, are from calculations in our DFT code, another code. The quickest 26 of 28 steps that were searched afresh in both codes had the same sort of outcome, though in one a search found only a part of the path. Their r²SCAN+rVV10 barriers and other energies differed by a mean 0.018 eV (under 2%), and by at most 0.05 eV but for two reaction energies (0.13 and 0.28 eV), whose searches probably found different products. The other 2 weren't compared. RPBE has no dispersion term, so can put a state that dispersion binds, as it does a large adsorbed molecule, far too high. The methods' agreement is therefore also counted without it. A value “on a cluster” is a hybrid's on the slab, corrected to the named method on a cluster that is cut from it, and so isn't independent of that hybrid's."], "members": [{"member": "HF", "r²SCAN+rVV10": -0.71, "CCSD(T) on a cluster": -0.64, "HSE06-D3(BJ)": -0.64, "rev-vdW-DF2": -0.65, "RPBE": -0.38, "ωB97M-V on a cluster": -0.65}, {"member": "H₂O", "r²SCAN+rVV10": -0.71, "CCSD(T) on a cluster": -0.65, "HSE06-D3(BJ)": -0.66, "rev-vdW-DF2": -0.66, "RPBE": -0.36, "ωB97M-V on a cluster": -0.66}], "agreement": {"margin": 0.03, "all methods but CCSD(T) on a cluster and RPBE and ωB97M-V on a cluster": {"on_each_member's_sign": {"agree": 2, "disagree": 0}, "on_each_pair's_order": {"agree": 0, "disagree": 0, "too_close_to_tell": 1}}, "all methods": {"on_each_member's_sign": {"agree": 2, "disagree": 0}, "on_each_pair's_order": {"agree": 0, "disagree": 0, "too_close_to_tell": 1}}, "HSE06-D3(BJ) against r²SCAN+rVV10": {"on_each_member's_sign": {"agree": 2, "disagree": 0}, "on_each_pair's_order": {"agree": 0, "disagree": 0, "too_close_to_tell": 1}, "mean_difference": 0.06, "mean_absolute_difference_as_percent_of_the_mean_size": 8.5, "mean_absolute_difference_in_changes_between_members_as_percent_of_their_mean_size": null}, "rev-vdW-DF2 against r²SCAN+rVV10": {"on_each_member's_sign": {"agree": 2, "disagree": 0}, "on_each_pair's_order": {"agree": 0, "disagree": 0, "too_close_to_tell": 1}, "mean_difference": 0.055, "mean_absolute_difference_as_percent_of_the_mean_size": 7.7, "mean_absolute_difference_in_changes_between_members_as_percent_of_their_mean_size": null}, "CCSD(T) on a cluster against r²SCAN+rVV10": {"on_each_member's_sign": {"agree": 2, "disagree": 0}, "on_each_pair's_order": {"agree": 0, "disagree": 0, "too_close_to_tell": 1}, "mean_difference": 0.065, "mean_absolute_difference_as_percent_of_the_mean_size": 9.2, "mean_absolute_difference_in_changes_between_members_as_percent_of_their_mean_size": null}, "RPBE against r²SCAN+rVV10": {"on_each_member's_sign": {"agree": 2, "disagree": 0}, "on_each_pair's_order": {"agree": 0, "disagree": 0, "too_close_to_tell": 1}, "mean_difference": 0.34, "mean_absolute_difference_as_percent_of_the_mean_size": 47.9, "mean_absolute_difference_in_changes_between_members_as_percent_of_their_mean_size": null}, "ωB97M-V on a cluster against r²SCAN+rVV10": {"on_each_member's_sign": {"agree": 2, "disagree": 0}, "on_each_pair's_order": {"agree": 0, "disagree": 0, "too_close_to_tell": 1}, "mean_difference": 0.055, "mean_absolute_difference_as_percent_of_the_mean_size": 7.7, "mean_absolute_difference_in_changes_between_members_as_percent_of_their_mean_size": null}}}, {"quantity": "the reaction energy, in eV", "methods_and_checks": ["Plane-wave PAW DFT on slabs in VASP 6.6.1, with no zero-point terms. A learned potential proposed the structures, r²SCAN+rVV10 converged them, and any other method is a single point on those. Where 17 saddles from the same search were set against experiments, mostly for small molecules on silicon and metals, r²SCAN+rVV10's energy from the gas was off by 0.38 eV on average (70% of their mean size), and too low in 16. Against seven measured activation energies of eliminations from silanes, halodisilanes and germanes in the gas, r²SCAN+rVV10 with zero-point terms was off by 0.18 eV on average (8%), and missed our mark on the changes between like reactions (0.28 eV off, or about 100% of their mean size). On those molecules ωB97M-V (7%) and CCSD(T) (5%) met our marks. The highest step of one atom's removal didn't predict the measured activation energies of eight whole etches of Si and SiO₂, and missed our mark. Three of those, all by halogens or their atoms, had a stage for which no path to a stable product was found, and the other five were off by 0.8 eV on average (about 80%). These checks, and any counts of repeated searches, are from calculations in our DFT code, another code. The quickest 26 of 28 steps that were searched afresh in both codes had the same sort of outcome, though in one a search found only a part of the path. Their r²SCAN+rVV10 barriers and other energies differed by a mean 0.018 eV (under 2%), and by at most 0.05 eV but for two reaction energies (0.13 and 0.28 eV), whose searches probably found different products. The other 2 weren't compared. RPBE has no dispersion term, so can put a state that dispersion binds, as it does a large adsorbed molecule, far too high. The methods' agreement is therefore also counted without it. A value “on a cluster” is a hybrid's on the slab, corrected to the named method on a cluster that is cut from it, and so isn't independent of that hybrid's."], "members": [{"member": "HF", "note": "It's to the lowest product found, which is at another bond or site than the path. The path's own is +0.15 eV in r²SCAN+rVV10.", "r²SCAN+rVV10": -0.52, "HSE06-D3(BJ)": -0.36, "rev-vdW-DF2": -0.42, "RPBE": -0.11}, {"member": "H₂O", "r²SCAN+rVV10": -0.37, "CCSD(T) on a cluster": -0.19, "HSE06-D3(BJ)": -0.24, "rev-vdW-DF2": -0.31, "RPBE": 0.18, "ωB97M-V on a cluster": -0.27}], "agreement": {"margin": 0.03, "all methods but RPBE and CCSD(T) on a cluster and ωB97M-V on a cluster": {"on_each_member's_sign": {"agree": 2, "disagree": 0}, "on_each_pair's_order": {"agree": 1, "disagree": 0}}, "all methods": {"on_each_member's_sign": {"agree": 1, "disagree": 1}, "on_each_pair's_order": {"agree": 1, "disagree": 0}}, "HSE06-D3(BJ) against r²SCAN+rVV10": {"on_each_member's_sign": {"agree": 2, "disagree": 0}, "on_each_pair's_order": {"agree": 1, "disagree": 0}, "mean_difference": 0.145, "mean_absolute_difference_as_percent_of_the_mean_size": 32.6, "mean_absolute_difference_in_changes_between_members_as_percent_of_their_mean_size": 20.0}, "rev-vdW-DF2 against r²SCAN+rVV10": {"on_each_member's_sign": {"agree": 2, "disagree": 0}, "on_each_pair's_order": {"agree": 1, "disagree": 0}, "mean_difference": 0.08, "mean_absolute_difference_as_percent_of_the_mean_size": 18.0, "mean_absolute_difference_in_changes_between_members_as_percent_of_their_mean_size": 26.7}, "RPBE against r²SCAN+rVV10": {"on_each_member's_sign": {"agree": 1, "disagree": 1}, "on_each_pair's_order": {"agree": 1, "disagree": 0}, "mean_difference": 0.48, "mean_absolute_difference_as_percent_of_the_mean_size": 107.9, "mean_absolute_difference_in_changes_between_members_as_percent_of_their_mean_size": 93.3}}}]}